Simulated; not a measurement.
{"formula": "YAgS2", "space_group": "Pnma", "property": "orbital make-up of the electronic states", "method": {"name": "r²SCAN, with Löwdin's projections of the states", "program": "our DFT code", "known_error": "In our tests on 61 crystals, our DFT code and VASP agreed within 0.05 eV on a centre and 1 point on a share nine times in ten, but another choice of orbitals often changes a share by 10 to 60% of itself, and typically moves a centre by 0.1 eV, or by 0.3 for an early metal's d and 0.7 for a metal's p."}, "notes": ["Our DFT code projects the states on free atoms' orbitals, made orthogonal by Löwdin's method, and our own script averages over energy, so counts and shares are approximate.", "A shell's centre is the mean energy of the middle 80% of its filled states, over all its element's atoms, and its marks are the means around their 10% and 90% points. Its count includes its share of the bonds, so a formally empty shell has one too.", "Energies are from the valence-band top, and states are counted down to −12 eV, or −17 for Y 4d and S 3p. A shell may have gaps between its marks, so its centre is a mean and needn't be a level. Weight in a distant band can pull a mark far out, and the centre too.", "The shares of the highest filled and the lowest empty state are means over any states that are degenerate with them. Those within 0.3 eV can differ, since a flatter band nearby can outweigh that state.", "The rest of the states lies in shells that aren't named, such as most elements' outer s, or in no orbital, as between the atoms. Most metals' empty p shells aren't projected on, so their neighbours' counts and shares take in part of that weight.", "The d shell of Y is wide enough to take in part of the neighbours' states, so its weight in the filled states can be too high.", "The remaining notes are on the crystal's structure and ground state.", "r²SCAN puts Cu's and Ag's filled d levels too high, so such a compound's gap is typically 0.6 to 1.1 eV too narrow, and can close."], "values": {"filled_shells": {"Ag 4d": {"electrons_per_atom": 9.8, "centre_eV": -3.57, "lower_mark_eV": -4.7, "upper_mark_eV": -1.7}, "Y 4d": {"electrons_per_atom": 1.8, "centre_eV": null, "lower_mark_eV": null, "upper_mark_eV": -1.2}, "S 3p": {"electrons_per_atom": 4.8, "centre_eV": -2.82, "lower_mark_eV": -4.9, "upper_mark_eV": -0.8}}, "shares_within_0.3_eV_of_the_valence_band_top_percent": {"S 3p": 68, "Ag 4d": 22, "Y 4d": 6, "the rest": 4}, "shares_within_0.3_eV_of_the_conduction_band_bottom_percent": {"Y 4d": 65, "S 3p": 15, "Ag 4d": 3, "the rest": 17}, "shares_of_the_highest_filled_state_percent": {"S 3p": 69, "Ag 4d": 22, "Y 4d": 6, "the rest": 2}, "shares_of_the_lowest_empty_state_percent": {"Y 4d": 70, "S 3p": 11, "Ag 4d": 3, "the rest": 16}}, "structure": {"cell": {"a": 7.06, "b": 3.761, "c": 12.424}, "sites": [["Ag", "4c", 0.0919, 0.25, 0.0738], ["Y", "4c", 0.3748, 0.25, 0.8487], ["S", "4c", 0.1898, 0.25, 0.5075], ["S", "4c", 0.3934, 0.25, 0.2584]], "relaxed_in": "r²SCAN", "starting_structure": "a calculated one from the Alexandria database"}, "ground_state": {"method": "r²SCAN", "program": "our DFT code", "energy_above_hull_meV_per_atom": 44, "magnetic_order": "none"}, "notes_on_the_results": {"notes": ["Part of Y 4d lies far down, among the s bands, which pull its lower mark down to −12.0 eV, and can pull its centre too, which comes out at −3.93 eV, so neither is given as a value.", "The remaining notes are on the crystal's structure and ground state.", "The crystal lies 44 meV per atom above another structure of this formula, one built by analogy with a form of YCuS₂, in space group Pnma too but with its atoms arranged differently."]}, "run_times": {"this_property": ["Our DFT code, r²SCAN single point with density of states (16 atoms, 84 k-points, 600-point k-mesh for the density of states): 23 s on 16 vCPUs (AMD EPYC)."]}}